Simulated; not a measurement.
{"material": "amorphous SiO₂/largely crystalline HfO₂ with an oxide layer of 75% P and 25% Ge", "family": "dipole layers between amorphous silica and largely crystalline hafnia", "design": {"dopant": "P", "codopant": "Ge", "share": 25}, "added_cations_1e14_per_cm2": {"Ge": 1.81, "P": 5.44}, "method": "Learned potentials made this structure. NEP89 quenched the two films, and PET-MAD relaxed them, and then, with every mass set to 25 u, melted the middle of the stack at 5000 K, held it at 3200 K for 4.5 ps, cooled it to 1400 K in 9 ps and then to 100 K, and relaxed it. r²SCAN at 500 eV (PAW, Γ point, dipole correction) then relaxed it for up to 12 steps, towards 0.12 eV/Å. Atoms tagged 0 stayed where the potentials put them, and those tagged 2 moved as one body. The undoped stacks' and crystalline oxides' values were calculated beforehand in the DFT code, with the same PAW files. A threshold shift is the vacuum step of a blank, which is the same stack with a layer of HfO₂, less this stack's. In trials with P alone, no chain of bonds joined the silica to the hafnia in 3 of 16 cells. The shift of such a cell is that of two separate faces with the oxide between them, and not of a bonded gate stack.", "check_against_measurements": "This method missed its check: for six elements, differences between mean shifts were 0.32 V off, where 0.25 was allowed and predicting no change gives 0.44. That supports a large change's direction, and not its size. The other quantities are unchecked. No measured shift was compared for Ge. No measured shift was compared for P.", "limits": "There is no silicon channel, gate metal or fixed charge, and the layer was put at the interface by hand. The potentials have no explicit long-range electrostatics. PET-MAD's energies favour large dipoles more than r²SCAN's do, so it probably exaggerates differences between layers. The slab's free faces can set its gap. The melt's height is fixed by an assumed volume for each oxide, which the added thickness mostly repeats.", "note": "This is one small glass. Its step scatters from glass to glass by 0.6 to 1.2 V, depending on the layer, so only the mean of many is a prediction. A state's shares are as the DFT code divides it among the atoms, and another division would give other shares.", "zero_of_the_shifts": "The blank only adds HfO₂ to HfO₂, which should shift nothing, yet its vacuum step lies 0.26 ± 0.05 V from that of the stack with no layer, for an unknown cause. So the zero of these shifts is unsure by about that much, and those from the blank were mostly more negative than the measured ones. This layer's mean shift is negative from the blank and positive from the stack with no layer, so the calculation doesn't show which way it moves a threshold.", "threshold_shift_of_all_cells_V": {"mean": -0.185, "standard_error": 0.107, "cells": 119, "mean_from_the_stack_with_no_layer": 0.08}, "r2SCAN": {"vacuum_step_hafnia_less_silica_eV": -2.429, "slab_gap_eV": 3.62, "highest_filled_state_shares": {"O": 0.95, "Si": 0.02, "Hf": 0.0, "P": 0.03, "Ge": 0.0}, "lowest_empty_state_shares": {"O": 0.48, "Si": 0.0, "Hf": 0.4, "P": 0.01, "Ge": 0.11}, "threshold_shift_V": 0.727, "largest_force_left_eV_per_angstrom": 0.057, "dopants": {"Ge": {"effective_coordination_number": 4.2, "oxygen_bond_angstrom": 1.788, "share_of_its_oxygens_on_Si": 0.12, "share_of_its_oxygens_on_Hf": 0.38}, "P": {"effective_coordination_number": 3.89, "oxygen_bond_angstrom": 1.536, "share_of_its_oxygens_on_Si": 0.13, "share_of_its_oxygens_on_Hf": 0.61}}, "Si_O_Si_bridges": 46, "oxygens_on_one_Si": 4, "O_O_bonds": 0}, "structure_from_the_learned_potentials": {"cell_angstrom": [10.5, 10.5, 30.0], "elements": "O O O O O Si Si Si Si O Si Si O O O O O O O O Si Si O O Si Si O O O O Si O O Si Si O O Si O O Si Si Si Si O Si O O O O O O Si Si O O O Si O O O O O Si O O O O O Si O O Hf O Hf Hf Hf Hf O O O O O O O O O O O Hf O O O O O O O O O O O O O O Hf Hf Hf O O O O O Hf Hf Hf O O O O O Hf Hf Hf Hf Hf Hf O Hf O Hf Hf O O O O O Hf Hf O O Hf O O O O O O O O O P O P O O P P O O O Ge O Ge O P O O O O P O", "tags": "011010011110010011100101011000111100001111111011100001110000000000111001221111211121211221222121121212211212212121211212122122221122111121222112111111111111111111111111111", "positions_angstrom": [[1.5, 6.109, 8.615], [9.627, 9.905, 11.888], [8.963, 7.395, 11.824], [9.453, 1.032, 5.288], [9.552, 6.523, 14.18], [4.208, 8.184, 6.294], [9.647, 2.476, 6.083], [8.807, 6.119, 12.805], [10.151, 8.437, 11.532], [3.905, 9.29, 10.683], [7.446, 4.002, 9.563], [3.072, 6.487, 8.482], [7.533, 4.379, 7.985], [9.549, 4.811, 12.191], [8.498, 3.562, 5.67], [2.8, 2.696, 7.608], [2.281, 1.559, 9.929], [0.971, 3.791, 10.472], [5.581, 7.294, 11.535], [9.347, 2.106, 7.646], [7.524, 4.675, 6.398], [10.046, 4.537, 10.67], [7.769, 8.031, 7.727], [2.899, 2.881, 12.154], [6.704, 9.218, 7.757], [0.148, 6.912, 8.981], [7.226, 5.768, 12.935], [3.265, 4.152, 5.523], [8.193, 6.123, 6.014], [9.105, 8.671, 5.487], [1.65, 2.482, 11.114], [5.589, 2.445, 12.508], [9.268, 0.673, 9.76], [6.581, 1.813, 11.37], [9.963, 10.041, 5.8], [0.976, 9.902, 5.28], [5.645, 8.907, 6.572], [2.952, 1.328, 8.472], [5.908, 0.417, 10.974], [0.371, 1.674, 11.754], [6.112, 5.785, 11.754], [4.084, 7.736, 11.141], [9.472, 0.908, 11.346], [4.334, 3.438, 12.737], [9.753, 5.799, 9.7], [2.338, 2.895, 6.051], [0.61, 4.009, 15.043], [3.621, 6.737, 9.969], [6.799, 5.253, 10.38], [3.351, 7.867, 7.647], [0.69, 3.065, 5.919], [9.98, 10.101, 7.422], [4.397, 5.188, 6.161], [4.997, 10.196, 9.88], [5.897, 9.094, 9.132], [4.802, 4.872, 12.163], [5.934, 4.643, 5.958], [2.359, 10.478, 5.896], [3.961, 5.355, 7.73], [3.424, 9.337, 5.474], [2.252, 0.192, 7.528], [2.692, 1.472, 5.301], [4.458, 0.77, 8.736], [8.807, 7.499, 6.62], [10.143, 7.243, 7.483], [4.354, 6.725, 5.546], [0.184, 8.21, 9.987], [8.903, 3.533, 10.084], [6.535, 2.719, 10.006], [9.003, 0.622, 8.204], [7.481, 0.161, 7.774], [2.969, 2.092, 15.857], [3.901, 5.012, 24.291], [5.051, 3.261, 24.716], [7.937, 8.385, 20.605], [5.815, 3.251, 18.763], [0.149, 6.891, 19.494], [0.579, 10.133, 18.913], [10.3, 3.271, 24.72], [1.258, 10.004, 20.998], [6.614, 5.21, 19.025], [1.096, 1.589, 18.128], [2.608, 3.268, 24.666], [6.678, 3.266, 20.868], [5.371, 5.012, 22.902], [9.197, 6.683, 20.911], [9.85, 1.039, 19.971], [5.37, 8.514, 22.899], [10.297, 10.27, 24.714], [6.91, 10.104, 17.7], [7.855, 10.268, 24.665], [7.897, 8.518, 22.708], [5.372, 1.515, 22.897], [6.945, 1.434, 18.867], [2.606, 10.265, 24.662], [9.183, 3.431, 20.494], [4.445, 9.969, 20.422], [2.65, 1.52, 22.707], [9.002, 0.1, 17.495], [2.648, 8.519, 22.702], [9.086, 9.548, 15.151], [5.048, 10.264, 24.712], [5.045, 6.762, 24.714], [9.193, 5.487, 18.735], [5.371, 6.74, 19.168], [1.236, 10.27, 23.189], [0.333, 2.76, 19.582], [7.899, 5.016, 22.71], [10.296, 6.767, 24.716], [3.912, 6.969, 20.503], [7.854, 6.771, 24.665], [4.008, 6.734, 17.644], [6.489, 3.264, 23.19], [7.978, 1.594, 20.588], [1.239, 3.271, 23.191], [6.638, 6.763, 21.039], [6.646, 8.366, 18.986], [7.9, 1.52, 22.709], [7.278, 10.248, 21.024], [7.858, 3.268, 24.667], [2.832, 5.122, 20.622], [3.898, 8.513, 24.288], [9.149, 8.517, 24.293], [7.963, 5.075, 20.575], [6.485, 6.764, 23.19], [9.152, 5.017, 24.294], [2.604, 6.769, 24.658], [3.904, 1.514, 24.29], [1.414, 6.73, 21.083], [1.01, 2.541, 16.261], [6.487, 10.266, 23.19], [0.12, 8.519, 22.903], [1.583, 3.474, 20.922], [1.7, 5.399, 18.893], [1.556, 8.224, 18.997], [4.313, 4.497, 19.507], [9.152, 1.52, 24.294], [2.756, 8.742, 20.597], [0.122, 1.523, 22.903], [2.65, 5.014, 22.705], [1.234, 6.768, 23.187], [9.567, 8.69, 19.402], [6.926, 0.255, 15.756], [0.12, 5.018, 22.901], [2.697, 10.339, 18.899], [3.209, 7.505, 12.511], [4.226, 3.682, 14.415], [0.992, 6.461, 16.654], [10.308, 1.144, 15.564], [4.94, 10.33, 17.942], [1.757, 6.958, 12.709], [6.993, 8.988, 13.807], [8.999, 4.506, 17.502], [7.821, 3.593, 17.684], [0.573, 9.599, 16.819], [4.13, 0.322, 19.151], [3.874, 3.331, 15.872], [5.078, 3.247, 16.786], [4.309, 1.823, 19.316], [1.35, 6.018, 11.652], [0.268, 5.73, 15.138], [7.197, 8.5, 16.401], [2.506, 5.938, 17.37], [9.113, 5.275, 16.231], [7.409, 9.391, 15.136], [0.878, 8.265, 12.625], [8.099, 1.581, 11.926], [2.868, 4.39, 16.491], [10.309, 3.616, 17.692], [9.871, 10.32, 16.239], [1.727, 6.417, 14.163]]}, "structure_after_r2SCAN": {"cell_angstrom": [10.5, 10.5, 30.0], "elements": "O O O O O Si Si Si Si O Si Si O O O O O O O O Si Si O O Si Si O O O O Si O O Si Si O O Si O O Si Si Si Si O Si O O O O O O Si Si O O O Si O O O O O Si O O O O O Si O O Hf O Hf Hf Hf Hf O O O O O O O O O O O Hf O O O O O O O O O O O O O O Hf Hf Hf O O O O O Hf Hf Hf O O O O O Hf Hf Hf Hf Hf Hf O Hf O Hf Hf O O O O O Hf Hf O O Hf O O O O O O O O O P O P O O P P O O O Ge O Ge O P O O O O P O", "tags": "011010011110010011100101011000111100001111111011100001110000000000111001221111211121211221222121121212211212212121211212122122221122111121222112111111111111111111111111111", "positions_angstrom": [[1.5, 6.109, 8.615], [9.576, 9.879, 11.889], [8.861, 7.379, 11.736], [9.453, 1.032, 5.288], [9.441, 6.549, 14.103], [4.208, 8.184, 6.294], [9.647, 2.476, 6.083], [8.705, 6.114, 12.728], [10.072, 8.411, 11.495], [3.881, 9.29, 10.676], [7.407, 3.993, 9.545], [3.072, 6.487, 8.482], [7.533, 4.379, 7.985], [9.538, 4.836, 12.165], [8.498, 3.562, 5.67], [2.8, 2.696, 7.608], [2.235, 1.514, 9.909], [0.915, 3.743, 10.439], [5.532, 7.285, 11.532], [9.347, 2.106, 7.646], [7.524, 4.675, 6.398], [10.015, 4.526, 10.64], [7.769, 8.031, 7.727], [2.849, 2.844, 12.091], [6.704, 9.218, 7.757], [0.142, 6.898, 8.969], [7.149, 5.685, 12.866], [3.265, 4.152, 5.523], [8.193, 6.123, 6.014], [9.105, 8.671, 5.487], [1.595, 2.44, 11.074], [5.547, 2.43, 12.461], [9.259, 0.665, 9.763], [6.554, 1.795, 11.337], [9.963, 10.041, 5.8], [0.976, 9.902, 5.28], [5.645, 8.907, 6.572], [2.952, 1.328, 8.472], [5.902, 0.386, 10.965], [0.335, 1.639, 11.761], [6.039, 5.765, 11.685], [4.044, 7.738, 11.134], [9.434, 0.883, 11.347], [4.279, 3.414, 12.626], [9.737, 5.773, 9.656], [2.338, 2.895, 6.051], [0.498, 3.876, 14.794], [3.608, 6.73, 9.97], [6.74, 5.259, 10.316], [3.351, 7.867, 7.647], [0.69, 3.065, 5.919], [9.98, 10.101, 7.422], [4.397, 5.188, 6.161], [4.984, 10.178, 9.865], [5.888, 9.078, 9.128], [4.725, 4.846, 12.048], [5.934, 4.643, 5.958], [2.359, 10.478, 5.896], [3.961, 5.355, 7.73], [3.424, 9.337, 5.474], [2.252, 0.192, 7.528], [2.692, 1.472, 5.301], [4.458, 0.77, 8.736], [8.807, 7.499, 6.62], [10.143, 7.243, 7.483], [4.354, 6.725, 5.546], [0.143, 8.2, 9.972], [8.849, 3.528, 10.102], [6.499, 2.704, 9.981], [9.003, 0.622, 8.204], [7.481, 0.161, 7.774], [2.848, 1.919, 15.527], [3.756, 4.813, 23.993], [4.906, 3.062, 24.418], [7.802, 8.184, 20.304], [5.686, 3.032, 18.524], [-0.001, 6.694, 19.168], [0.444, 9.948, 18.6], [10.155, 3.072, 24.422], [1.106, 9.793, 20.706], [6.481, 5.01, 18.739], [0.999, 1.417, 17.824], [2.463, 3.07, 24.369], [6.563, 3.058, 20.589], [5.226, 4.813, 22.604], [9.059, 6.484, 20.596], [9.744, 0.861, 19.657], [5.225, 8.315, 22.602], [10.152, 10.071, 24.417], [6.773, 9.898, 17.421], [7.71, 10.069, 24.368], [7.752, 8.319, 22.41], [5.226, 1.316, 22.599], [6.819, 1.212, 18.61], [2.461, 10.067, 24.365], [9.069, 3.24, 20.198], [4.305, 9.752, 20.144], [2.505, 1.322, 22.41], [8.858, -0.039, 17.174], [2.503, 8.32, 22.405], [8.94, 9.378, 14.852], [4.903, 10.066, 24.414], [4.9, 6.564, 24.417], [9.049, 5.275, 18.429], [5.236, 6.528, 18.891], [1.091, 10.072, 22.892], [0.226, 2.584, 19.275], [7.754, 4.818, 22.412], [10.151, 6.568, 24.418], [3.766, 6.774, 20.216], [7.709, 6.572, 24.368], [3.854, 6.526, 17.381], [6.344, 3.066, 22.892], [7.882, 1.393, 20.298], [1.094, 3.072, 22.894], [6.499, 6.561, 20.748], [6.496, 8.171, 18.715], [7.755, 1.321, 22.411], [7.179, 10.048, 20.732], [7.713, 3.069, 24.369], [2.694, 4.931, 20.345], [3.753, 8.315, 23.99], [9.004, 8.318, 23.996], [7.837, 4.87, 20.27], [6.34, 6.565, 22.893], [9.007, 4.818, 23.996], [2.459, 6.57, 24.361], [3.759, 1.315, 23.993], [1.261, 6.552, 20.783], [0.881, 2.365, 15.951], [6.342, 10.067, 22.892], [-0.025, 8.32, 22.606], [1.444, 3.276, 20.655], [1.553, 5.169, 18.644], [1.415, 8.026, 18.692], [4.196, 4.302, 19.273], [9.007, 1.321, 23.997], [2.599, 8.532, 20.296], [-0.023, 1.324, 22.606], [2.504, 4.815, 22.408], [1.089, 6.569, 22.889], [9.42, 8.505, 19.089], [6.711, -0.073, 15.471], [-0.025, 4.82, 22.604], [2.564, 10.134, 18.613], [3.138, 7.502, 12.494], [4.134, 3.677, 14.288], [0.796, 6.266, 16.495], [10.191, 0.961, 15.244], [4.808, 10.147, 17.666], [1.699, 6.905, 12.629], [6.867, 8.589, 13.608], [8.84, 4.277, 17.212], [7.671, 3.362, 17.442], [0.421, 9.412, 16.519], [3.995, 0.116, 18.879], [3.726, 3.162, 15.67], [4.914, 3.029, 16.593], [4.174, 1.612, 19.076], [1.343, 5.998, 11.528], [0.126, 5.592, 14.933], [7.178, 8.232, 16.205], [2.346, 5.746, 17.125], [8.929, 5.014, 15.926], [7.293, 9.075, 14.903], [0.782, 8.183, 12.602], [8.062, 1.565, 11.922], [2.684, 4.147, 16.348], [10.155, 3.395, 17.39], [9.733, 10.151, 15.929], [1.635, 6.284, 14.053]]}, "run_times": ["melt and quench of 2 cells with the learned potential PET-MAD, 64 runs (171 atoms): 2,592 to 8,457 s each on 4 vCPUs (AMD EPYC, Intel Xeon).", "r²SCAN relaxation, 127 runs (171 atoms): 116 to 1,870 s each on 16 vCPUs (AMD EPYC, Intel Xeon).", "HSE06 single point, 4 runs (171 atoms): 499 to 594 s each on 16 vCPUs (AMD EPYC)."]}